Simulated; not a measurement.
{"film": "amorphous In–Ga oxide (In:Ga = 1:1)", "defect": "a proton", "series": "Protons in whole cells of amorphous In–Ga–Zn oxides, from film to film", "method": "Plane-wave PAW DFT in our DFT code, at the one k-point (¼, ¼, ¼) and at the film's own fixed lattice. r²SCAN found the structures, with the middle of a smooth cutoff at 330 eV in the searches and then at 540 eV. HSE06, DD-PBE0 and HISS are single points at those structures, at 510 eV. DD-PBE0 has 1/ε∞ = 0.275 of exact exchange, by the film's calculated ε∞, and HISS is a double range-separated hybrid. An even number of electrons was relaxed without spin, and then tested for a lower magnetic state in r²SCAN, but not in the hybrids. \"HSE06, relaxed\" has each structure converged again in HSE06. The search alone was at the k-point (½, ½, ½). A site is named by the metals about its O in the perfect film. The proton was relaxed from three starts on every O, and from more on the lower ones, with no anneal of the film. The hydride was relaxed in holes throughout the cell, and again about the lowest. A minimum or a hop wasn't kept if its atoms that move over 0.5 Å are 20 or more, and form a chain across the cell, and so join their own images. A glass can relax for good when it's disturbed. So at low or limiting minima the defect was undone and the film relaxed, and any gain of over 0.05 eV was added back there, and at each minimum that is nearer to that film than to the first. That test can miss a gain, so a low site may still owe some of its depth to one. It can also find a gain that a form hadn't taken, which puts that form too high. At −1, H was also searched throughout the cell as a hydroxyl beside two electrons that metals trap, mostly by drawing two metals together as the O between them made way. That search was at (¼, ¼, ¼), and passed over any form whose undoing left the glass itself lower. Each such form has its own correction for images. It had no hops, so how fast it arises is unknown. The table's energies are r²SCAN single points at 540 eV on the search's structures. An O's lowest minimum may also be one that the search for hops came upon, and the low sites were searched hardest. The cell's lowest were relaxed again at 540 eV. A linear fit of ours, of the hybrids' energies to interatomic distances, then picked any further minima of charge +1 that a hybrid might put under the lowest, and up to three of those were converged too. One was passed over if it lay in another relaxed film, or if its own or a neighbour's undoing showed a gain in r²SCAN, or by that fit one of over half its depth in a hybrid. No value is the fit's. A formation energy has the Fermi level at the same method's conduction edge, with the atoms at rest, counts O from ½O₂ and H from ½H₂, and has Kumagai and Oba's correction for a charge's images, as the mean over the cell's converged structures at that charge. The level is the Fermi level at which the lowest forms that were found at the two charges tie, wherever they lie in the cell. It's counted from that edge, so one in the gap is negative. Lengths, charges and harmonic wavenumbers are r²SCAN's. In, Ga and Zn count as bonded to O within 2.65, 2.35 and 2.5 Å, and to H within 2.45, 2.2 and 2.25. A bond to O is broken or made if it passes that by 0.15 Å on both sides.", "film's_making": "The film is modelled by 8 cubic, periodic and stoichiometric cells of 180 atoms, with no surface and no hydrogen of their own. A learned potential cooled each from a melt, at 10 K/ps from 1,900 to 700 K, at no pressure. r²SCAN relaxed the cells to zero pressure, though a cube keeps a shear stress of about 1 GPa, and aged them: it put a vacancy (neutral, and +2) or a proton at each O, or a hydride beside each metal atom, relaxed, undid that and relaxed again, and kept any form that was over 0.04 eV lower with no O–O or metal–metal bond. A wider search can still find lower ones. A sputtered or ALD film isn't made so, and its structure may differ.", "known_errors": "In six cells of different compositions, r²SCAN's search for the proton went on with more starts at every O and about 70% more hops, which lowered the lowest site in one, by 0.06 eV. An anneal by a learned potential, of 32 ps at up to 900 K, then led to a deeper site in two, by 0.12 and 0.18 eV (9 and 15% of the long-range barrier), or in all six, by up to 0.5, if changes that span the cell count. None of those cells was of lowered density. Some of a site's depth in a hybrid may be a gain of the film's that r²SCAN lacks. The remaining tests were of defects at single sites in such films. Forms in five compositions were relaxed again in cells eight times as large, in r²SCAN at the lower cutoff and with no new search. Some bare vacancies then gave their electrons to the band, and fell by 0.4 to 1.5 eV (30% of r²SCAN's gap or more), so the small cell can hold forms that a film wouldn't. They were all three neutral ones whose filled level lay within 0.3 eV of the conduction edge, three of 13 from there to 0.7, and seven of nine at +1 within 0.6, but none of 13 deeper forms. With electrons kept at the defect, 39 levels moved by 0.05 eV (root mean square; 4% of that gap), and 81 formation energies by 0.06, but 20 others, in which more than five atoms move over 0.5 Å, by 0.18 (15%). At the same structures, 16 r²SCAN levels differed in VASP by 0.04 eV, and 40 formation energies by 0.07 (root mean squares; 3 and 5% of the gap). From each method's conduction edge, 29 levels lay on average 0.57 eV higher in r²SCAN than in the RPA with G₀W₀'s edge, and 0.40 higher in HSE06 (19 and 14% of G₀W₀'s gap). DD-PBE0's and HISS's differed from the RPA's by 2 and 5% of it (root mean squares), though their gaps are 17% wider. Those tests were made before the hydroxyl was searched at −1. With about twice the starts its energy stayed within 0.05 eV at 17 of 24 sites, fell at six, by up to 0.3 eV (about 25% of r²SCAN's gap), and rose at one, by 0.4. A site then also starts from the whole cell's other minima, which lowered about one in eight, by a median of 0.3 eV and up to 1.2. Others may be missed by as much. In cells eight times as large, 20 forms with two electrons trapped beside one H were relaxed again too. Five of the nine whose filled level lay over r²SCAN's conduction edge or within 0.3 eV of it gave them to the band, but none of 11 deeper ones. With their electrons kept, their levels moved by 0.05 eV (root mean square; 3% of r²SCAN's gap). With the hydroxyl, 13 r²SCAN levels differed in VASP by 0.02 eV (2% of the gap), and 11 lay on average 0.57 eV over the RPA's, HSE06's 0.36 over, DD-PBE0's 0.04 under and HISS's 0.06 over (19, 12, 1 and 2% of G₀W₀'s gap). The correction for images puts its whole charge at the H, which by a model of two point charges lowers its level by about 0.02 eV.", "lab_check": "We found no measured thermodynamic level or formation energy of this defect in an amorphous film, so those and their trends with composition are unchecked. r²SCAN and HSE06 make H a shallow donor in crystalline ZnO, In₂O₃ and β-Ga₂O₃, as H or muonium is observed to be, while DD-PBE0 and HISS put its (+1/−1) level 0.3 eV under β-Ga₂O₃'s conduction edge. In dense amorphous InGaZnO₄ each method makes the lowest H⁺ stabler than the lowest H⁻ up to the conduction edge, in all eight cells, and in HSE06 no neutral atom was stable at any of 58 sites, as measured carriers and muons imply. A hydroxyl beside two trapped electrons, which was searched after that check, is stabler than the cell's lowest H⁺ at the edge in one of them in DD-PBE0 and HISS, and in none in r²SCAN or HSE06. With no bar set, H⁻'s filled level there (at the 50 or so sites where it stood out from the valence band) was on average 27% shallower in HSE06 than a measured state that grows with H but may be OH's, and 3 to 6% deeper in HISS and DD-PBE0. Five of hydrogen's harmonic wavenumbers in crystalline ZnO and In₂O₃ were 5.3% from measured ones in r²SCAN (root mean square, with the stretches' anharmonicity taken out), which just misses our bar of 5%. HSE06's gap of amorphous InGaZnO₄ is 21% under measured ones, and DD-PBE0's and HISS's are 8 to 9% over.", "cell": {"name": "cell 5", "atoms": "In36 Ga36 O108", "side_Å": 13.21, "film's_density_g/cm³": 6.02, "defects_per_cm³": "4e+20"}, "table_in_r²SCAN": {"columns": "the O and its metals; and at its lowest minimum, H's distances to that O and to the next in Å, the furthest move of an atom of the film in Å, and the energy. Energies are in eV, over the table's lowest.", "rows": ["72 In2Ga 0.970 2.26 0.2 0.96", "73 InGa3 0.988 1.83 0.6 1.04", "74 InGa2 1.013 1.58 0.4 1.53", "75 Ga3 0.977 2.07 0.6 1.06", "76 In3 0.971 2.26 0.7 0.78", "77 InGa2 0.997 1.71 0.3 1.35", "78 In2Ga 0.976 2.17 0.6 0.27", "79 In3 0.981 2.02 0.6 0.46", "80 In3 0.976 1.93 0.2 0.29", "82 In2Ga 0.986 1.98 0.2 0.43", "83 In2Ga 0.988 1.93 1.2 0.70", "84 Ga3 0.987 1.80 0.6 0.74", "85 In3 0.979 2.16 0.2 0.56", "86 In2Ga 0.975 2.02 0.5 0.00", "87 In3Ga 0.990 1.82 0.5 1.10", "88 In2Ga2 1.005 1.63 0.6 1.65", "89 In3Ga 0.993 1.71 0.6 1.73", "90 In2Ga 0.987 1.79 0.8 0.81", "91 In2Ga 1.073 1.37 0.3 0.40", "92 InGa2 0.982 2.12 0.6 1.32", "93 InGa2 0.980 1.96 0.6 1.34", "94 InGa2 1.009 1.52 1.1 0.77", "95 InGa2 0.981 2.20 0.3 1.14", "96 In3 0.990 1.66 0.6 0.77", "97 InGa2 1.015 1.69 0.5 0.56", "98 In3 1.026 1.55 0.3 0.58", "99 Ga3 1.042 1.46 1.2 0.84", "100 In2Ga 0.980 2.13 0.3 0.75", "101 In2Ga 0.973 1.94 0.6 0.85", "102 In3 0.979 2.07 0.8 0.61", "103 InGa2 0.981 1.93 0.4 1.39", "104 In2Ga 0.999 1.79 0.7 0.79", "105 In3 0.989 1.93 0.3 0.64", "106 Ga3 0.998 1.59 0.8 0.96", "107 InGa2 0.974 2.29 0.6 0.62", "108 In3Ga 0.996 1.73 0.5 0.57", "109 In3Ga 1.041 1.49 0.6 0.81", "110 In4 0.979 1.87 1.0 0.80", "111 In3 1.017 1.65 0.6 0.78", "112 In3Ga 0.976 1.76 0.6 0.83", "113 In2Ga 1.006 1.60 0.8 0.67", "114 In3 0.978 1.95 0.2 0.42", "115 In2Ga2 1.004 1.70 0.6 1.13", "116 In3 0.985 1.83 0.7 0.84", "117 In3Ga 1.017 1.51 0.7 1.17", "118 Ga3 0.999 1.79 0.6 1.25", "119 InGa2 0.976 1.86 0.8 0.94", "120 In2Ga 1.030 1.52 0.5 0.49", "121 InGa2 0.988 1.92 0.6 1.15", "122 In2Ga2 0.984 1.93 0.7 1.01", "123 In3 0.972 2.25 0.3 0.50", "124 In2Ga 0.974 2.46 0.6 1.06", "125 InGa2 0.999 1.87 0.4 1.27", "126 In2Ga 1.047 1.50 0.6 0.43", "127 InGa2 0.982 2.18 1.8 1.31", "128 In3 0.975 1.74 1.1 0.19", "129 In2Ga2 0.991 1.80 0.4 1.46", "130 InGa2 1.000 1.70 0.7 0.87", "131 In2Ga 0.982 2.12 0.3 1.11", "132 In2Ga2 1.016 1.61 0.6 0.61", "133 In2Ga 1.018 1.70 0.5 0.86", "134 In4 0.991 1.73 0.9 0.67", "135 In3Ga 0.999 1.62 0.7 1.11", "136 In5 0.993 1.72 0.6 1.13", "137 Ga3 0.998 1.86 0.5 0.68", "138 Ga3 0.983 1.97 0.5 0.59", "139 In2Ga 1.010 1.60 0.7 0.87", "140 In2Ga2 0.989 1.77 0.6 1.15", "141 InGa2 1.019 1.59 0.3 0.35", "142 In4 0.997 1.80 0.6 0.11", "143 InGa2 0.993 1.85 0.3 1.06", "144 In2Ga 0.976 2.15 0.2 1.34", "145 In3 1.019 1.59 0.6 0.47", "146 Ga4 0.979 2.04 0.4 1.53", "147 In2Ga2 1.023 1.64 0.7 1.66", "148 In3Ga 0.985 1.86 0.9 1.07", "149 In4 1.006 1.67 0.4 1.47", "150 InGa2 0.971 2.14 1.0 0.62", "151 In2Ga 0.990 1.89 0.6 0.16", "152 InGa2 0.997 1.74 1.2 0.47", "153 InGa3 0.973 2.10 0.8 1.50", "154 In2Ga 0.999 1.67 0.3 0.56", "155 In2Ga 0.976 2.09 1.0 0.27", "156 In2Ga 1.012 1.57 0.7 0.52", "157 InGa2 0.986 2.25 0.5 1.34", "158 InGa3 0.991 1.73 0.5 1.78", "159 In2Ga2 0.999 1.66 0.6 1.04", "160 InGa2 0.969 2.38 0.7 0.79", "161 In2Ga 0.985 1.88 0.3 0.70", "162 In2Ga 0.973 2.45 0.7 0.87", "163 In2Ga 1.000 1.69 0.4 0.24", "164 InGa2 1.010 1.65 0.5 0.48", "165 In2Ga 0.980 2.18 0.7 0.60", "166 In2Ga 0.978 2.16 0.3 0.98", "167 In2Ga 0.982 2.04 0.6 1.00", "168 Ga4 0.976 2.17 0.5 1.97", "169 In2Ga 1.041 1.44 0.3 0.36", "170 Ga3 0.967 2.41 0.6 1.20", "171 Ga3 0.989 1.78 0.4 0.93", "172 InGa2 0.976 2.38 0.7 1.06", "174 InGa2 1.045 1.47 0.4 0.75", "175 In2Ga 0.983 2.22 0.3 0.90", "176 InGa3 0.974 1.97 0.6 0.52", "177 InGa2 0.995 1.80 0.3 1.00", "178 Ga3 0.997 2.06 0.5 1.79", "179 In2Ga2 0.967 2.35 0.9 0.53"], "mean_eV": 0.87, "standard_deviation_eV": 0.4, "mean_by_metals_eV": {"In3": "0.56 at 14 sites", "In2Ga": "0.66 at 30 sites", "In4": "0.76 at 4 sites", "InGa2": "0.98 at 24 sites", "Ga3": "1.00 at 10 sites", "In3Ga": "1.05 at 8 sites", "In2Ga2": "1.14 at 9 sites", "InGa3": "1.21 at 4 sites"}}, "O_on_which_no_minimum_was_kept": {"InGa2": 1, "Ga3": 1}, "cell's_gap_eV": {"r²SCAN": 1.53, "HSE06": 2.55, "DD-PBE0": 3.49, "HISS": 3.51, "HSE06, relaxed": 2.64}, "lowest_at_charge_+1": [{"site": "O 86 (In2Ga)", "its_metals_in_the_perfect_film_(and_how_many_O_each_has)": "Ga at 1.91 Å (5 O), In at 2.09 Å (6 O), In at 2.11 Å (5 O)", "hydrogen_is": "a hydroxyl", "hydrogen": [{"nearest_O_Å": 0.975, "next_O_Å": 2.02, "between_those_O_Å": 2.89, "nearest_O's_metals": "Ga at 2.10 Å (5 O), In at 2.19 Å (6 O), In at 2.28 Å (6 O)", "Bader_charge_e": 0.6}], "H's_wavenumbers_cm⁻¹": [3566, 910, 862], "film's_change": {"furthest_move": "In by 0.54 Å", "move_over_0.5_Å": "1 In and 1 O", "bonds_broken": "1 In–O", "bonds_made": "2 In–O"}, "atoms_within_3.5_Å_xyz": "H 0.00 0.00 0.00; O -0.96 -0.16 -0.04; O 1.52 1.17 0.66; O 0.47 0.88 -2.16; In -1.50 1.32 -1.56; O 1.92 -1.24 -1.09; Ga -1.63 -1.78 -1.19; In -1.82 0.34 2.02; In 2.40 0.83 -1.21; Ga 0.43 2.68 0.92; O -1.00 -1.50 2.39; Ga 1.91 0.45 2.28; O -0.13 1.71 2.48; O -0.94 2.90 -0.27; O -0.36 -3.02 -0.36; In 1.59 -2.61 0.48; O 2.82 -1.09 1.48; O -2.43 -0.52 -2.33; O -2.99 -1.71 0.09", "formation_energy_eV": {"r²SCAN": -1.26, "HSE06": -1.13, "DD-PBE0": -0.74, "HISS": -0.81, "HSE06, relaxed": -1.09}}, {"site": "O 86 (In2Ga)", "its_metals_in_the_perfect_film_(and_how_many_O_each_has)": "Ga at 1.91 Å (5 O), In at 2.09 Å (6 O), In at 2.11 Å (5 O)", "hydrogen_is": "a hydroxyl", "hydrogen": [{"nearest_O_Å": 0.976, "next_O_Å": 2.01, "between_those_O_Å": 2.89, "nearest_O's_metals": "Ga at 2.10 Å (5 O), In at 2.17 Å (6 O), In at 2.29 Å (6 O)", "Bader_charge_e": 0.6}], "H's_wavenumbers_cm⁻¹": [3543, 947, 834], "film's_change": {"furthest_move": "Ga by 0.72 Å", "move_over_0.5_Å": "1 Ga, 1 In and 1 O", "bonds_broken": "1 In–O and 1 Ga–O", "bonds_made": "2 In–O and 2 Ga–O"}, "atoms_within_3.5_Å_xyz": "H 0.00 0.00 0.00; O -0.96 -0.19 -0.04; O 1.49 1.19 0.64; O 0.50 1.04 -2.11; O 1.77 -1.28 -1.09; In -1.54 1.27 -1.54; Ga -1.64 -1.83 -1.16; In -1.79 0.28 2.04; In 2.44 0.72 -1.16; Ga 1.66 0.52 2.36; Ga 0.74 2.86 0.26; O -0.06 1.33 2.68; O -0.99 -1.58 2.38; In 1.53 -2.62 0.53; O -0.95 2.94 -0.37; O -0.40 -3.08 -0.34; O 2.73 -1.08 1.47; O -2.44 -0.57 -2.31; O -3.00 -1.72 0.12", "formation_energy_eV": {"r²SCAN": -1.23, "HSE06": -1.1, "DD-PBE0": -0.72, "HISS": -0.77, "HSE06, relaxed": -1.06}}, {"site": "O 86 (In2Ga)", "its_metals_in_the_perfect_film_(and_how_many_O_each_has)": "Ga at 1.91 Å (5 O), In at 2.09 Å (6 O), In at 2.11 Å (5 O)", "hydrogen_is": "a hydroxyl", "hydrogen": [{"nearest_O_Å": 0.974, "next_O_Å": 2.06, "between_those_O_Å": 2.9, "nearest_O's_metals": "Ga at 2.07 Å (5 O), In at 2.20 Å (6 O), In at 2.30 Å (6 O)", "Bader_charge_e": 0.6}], "H's_wavenumbers_cm⁻¹": [3582, 907, 820], "film's_change": {"furthest_move": "O by 0.36 Å", "bonds_made": "1 In–O"}, "atoms_within_3.5_Å_xyz": "H 0.00 0.00 0.00; O -0.97 -0.11 -0.05; O 1.50 1.23 0.70; O 1.81 -1.18 -0.99; O 0.50 0.97 -2.25; In -1.47 1.37 -1.60; Ga -1.67 -1.72 -1.14; In -1.86 0.38 2.02; In 2.37 0.89 -1.17; Ga 0.40 2.73 0.95; O -1.03 -1.44 2.42; Ga 1.83 0.51 2.35; O -0.44 -2.99 -0.27; In 1.53 -2.57 0.57; O -0.15 1.74 2.52; O -0.96 2.92 -0.24; O 2.76 -1.04 1.57; O -2.46 -0.48 -2.30; O -3.03 -1.64 0.16", "formation_energy_eV": {"r²SCAN": -1.22, "HSE06": -1.06, "DD-PBE0": -0.68, "HISS": -0.76, "HSE06, relaxed": -1.02}}], "lowest_H⁻_at_charge_−1,_from_173_starts": [{"hydrogen_is": "H on metal", "hydrogen": [{"nearest_O_Å": 2.597, "its_metals": "Ga at 1.55 Å (3 O), In at 2.29 Å (5 O)", "Bader_charge_e": -0.4}], "H's_wavenumbers_cm⁻¹": [1910, 749, 686], "film's_change": {"furthest_move": "O by 0.89 Å", "move_over_0.5_Å": "2 O", "bonds_broken": "2 Ga–O", "bonds_made": "2 In–O and 1 Ga–O"}, "atoms_within_3.5_Å_xyz": "H 0.00 0.00 0.00; Ga -0.55 0.34 1.41; In 1.06 1.40 -1.46; O 1.38 -0.51 -2.14; O -0.21 2.59 -0.39; O -2.63 0.03 -0.29; O 0.74 -0.56 2.51; O 2.49 1.77 0.27; O -1.94 -0.42 2.34; O -0.26 1.94 2.37; Ga -2.39 1.06 -1.79; O -0.88 1.44 -2.77; O -1.80 -1.05 -2.48; In 1.59 -2.39 1.58; Ga -0.05 -1.14 -3.09; O 1.33 -3.05 -0.33; Ga -2.77 -1.78 -0.79; O -1.56 -3.01 -0.27", "formation_energy_eV": {"r²SCAN": 1.03, "HSE06": 0.85, "DD-PBE0": 0.43, "HISS": 0.35, "HSE06, relaxed": 0.82}}, {"hydrogen_is": "H on metal", "hydrogen": [{"nearest_O_Å": 2.333, "its_metals": "In at 1.84 Å (5 O), Ga at 2.06 Å (4 O), In at 2.07 Å (5 O)", "Bader_charge_e": -0.46}], "H's_wavenumbers_cm⁻¹": [1501, 1082, 713], "film's_change": {"furthest_move": "O by 0.80 Å", "move_over_0.5_Å": "2 O, 1 Ga and 1 In", "bonds_broken": "1 In–O and 1 Ga–O", "bonds_made": "1 In–O and 2 Ga–O"}, "atoms_within_3.5_Å_xyz": "H 0.00 0.00 0.00; In -0.07 -1.77 0.52; Ga -0.89 0.83 1.66; In 0.21 -0.19 -2.05; O 0.83 1.56 1.53; O -1.67 1.75 0.24; O 1.80 1.17 -1.31; O -0.95 -1.87 -1.41; O -1.51 -0.92 1.86; O 1.83 -1.59 -0.97; In 0.97 2.84 -0.09; Ga 2.96 -0.16 -0.66; O -1.40 1.00 -2.58; O 1.32 -2.39 1.94; In -3.04 1.02 -1.26", "formation_energy_eV": {"r²SCAN": 1.27, "HSE06": 1.03, "DD-PBE0": 0.62, "HISS": 0.65, "HSE06, relaxed": 0.99}}], "level_(+1/−1)_with_H⁻_alone_at_−1,_from_the_conduction_edge_eV": {"r²SCAN": 1.15, "HSE06": 0.99, "DD-PBE0": 0.58, "HISS": 0.58, "HSE06, relaxed": 0.96}, "methods_agree_on_its_sign": true, "lowest_hydroxyls_beside_two_trapped_electrons_at_charge_−1,_from_385_starts": [{"hydrogen_is": "a hydroxyl", "hydrogen": [{"nearest_O_Å": 1.02, "next_O_Å": 1.54, "between_those_O_Å": 2.52, "nearest_O's_metals": "In at 2.14 Å (5 O), In at 2.19 Å (5 O), In at 2.34 Å (5 O)", "Bader_charge_e": 0.62}], "trapped_electrons": {"of_the_highest_filled_level": "In with 5 O has 15% (and gains 0.50 e), In with 4 O has 13% (and gains 0.43 e)", "closest_of_those_metals": "In–In at 2.77 Å, against 3.30 in the perfect film"}, "H's_wavenumbers_cm⁻¹": [2631, 1255, 1135], "film's_change": {"furthest_move": "O by 2.66 Å", "move_over_0.5_Å": "10 O and 1 In", "bonds_broken": "5 In–O and 3 Ga–O", "bonds_made": "4 In–O and 6 Ga–O"}, "atoms_within_3.5_Å_xyz": "H 0.00 0.00 0.00; O 0.20 0.99 -0.15; O -0.45 -1.44 -0.29; Ga 0.11 -1.35 -2.07; In 2.33 0.78 -0.62; O 2.33 -0.72 0.81; In -1.73 1.57 -1.33; In -0.22 2.19 1.58; In -2.59 -0.90 -0.41; O 1.70 -0.46 -2.25; O -0.39 -1.18 2.58; Ga 1.42 -0.79 2.41; Ga -0.68 -2.72 1.26; O -0.97 -0.03 -2.93; O 1.27 1.11 2.62; O -2.03 2.55 0.57", "formation_energy_eV": {"r²SCAN": 0.41, "HSE06": 0.2, "DD-PBE0": -0.15, "HISS": 0.11, "HSE06, relaxed": 0.16}, "notes": ["Here, in r²SCAN, the highest filled level lies over the conduction edge or within 0.3 eV of it, so in a larger cell the band may take its electrons.", "It came from the search at a single site, whose runs are in that one's record.", "The film doesn't go back once this form is undone, but in r²SCAN stays 0.57 eV over where it began, which could hide a gain of its own."]}, {"hydrogen_is": "a hydroxyl", "hydrogen": [{"nearest_O_Å": 0.993, "next_O_Å": 1.88, "between_those_O_Å": 2.83, "nearest_O's_metals": "Ga at 2.09 Å (6 O), In at 2.23 Å (6 O), In at 2.27 Å (4 O)", "Bader_charge_e": 0.62}], "trapped_electrons": {"of_the_highest_filled_level": "In with 4 O has 14% (and gains 0.46 e), In with 5 O has 11% (and gains 0.36 e), In with 6 O has 5% (and gains 0.16 e)", "closest_of_those_metals": "In–In at 2.83 Å, against 3.30 in the perfect film"}, "H's_wavenumbers_cm⁻¹": [3193, 1057, 889], "film's_change": {"furthest_move": "O by 2.65 Å", "move_over_0.5_Å": "12 O, 2 In and 1 Ga", "bonds_broken": "7 In–O and 3 Ga–O", "bonds_made": "6 In–O and 7 Ga–O"}, "atoms_within_3.5_Å_xyz": "H 0.00 0.00 0.00; O 0.51 0.19 -0.83; O -0.71 -0.92 1.47; O -2.14 1.33 0.49; In -0.14 -1.42 -2.23; Ga 2.57 -0.15 -0.77; O 2.29 -1.54 0.71; Ga -1.09 2.76 0.21; In 1.09 -1.22 2.48; O -2.20 -1.26 -1.57; In -1.77 -2.42 0.32; O -0.14 -2.97 -0.85; In 0.56 1.72 -2.51; O 2.81 1.37 0.58; Ga -3.14 0.30 -0.73; O 0.30 2.91 1.46; Ga 1.81 1.97 2.02; In -2.48 0.10 2.32; O 2.20 -1.67 -2.01; O -0.77 2.97 -1.55", "formation_energy_eV": {"r²SCAN": 0.58, "HSE06": 0.37, "DD-PBE0": 0.03, "HISS": 0.32, "HSE06, relaxed": 0.29}, "notes": ["Here, in r²SCAN, the highest filled level lies over the conduction edge or within 0.3 eV of it, so in a larger cell the band may take its electrons.", "The film doesn't go back once this form is undone, but in r²SCAN stays 0.78 eV over where it began, which could hide a gain of its own."]}], "that_level_with_the_lower_of_H⁻_and_a_hydroxyl_beside_two_trapped_electrons_eV": {"r²SCAN": 0.84, "HSE06": 0.66, "DD-PBE0": 0.29, "HISS": 0.46, "HSE06, relaxed": 0.63}, "methods_agree_on_that_one's_sign": true, "note_on_it": "In r²SCAN it rests on a shallow trap, whose electrons the band may take in a larger cell.", "notes": ["The defect was undone at 70 minima of charge +1, and the film gained under 0.05 eV at each."], "run_times": ["rough r²SCAN relaxations of a search, in our DFT code, 185 runs (180 to 181 atoms): 101 to 3,056 s each on 4 vCPUs (AMD EPYC, Intel Xeon).", "r²SCAN single points at the search's sites, with the search for lower states, in our DFT code, 5 runs (181 atoms): 38 to 87 s each on one H200.", "r²SCAN relaxation and single point, in our DFT code, 9 runs (181 atoms): 12 to 15 s each on one H200.", "single points in HSE06, DD-PBE0, HISS, with the search for lower states, in our DFT code, 20 runs (180 to 181 atoms): 38 to 55 s each on one H200.", "HSE06 relaxation and single point, in our DFT code, 10 runs (180 to 181 atoms): 21 to 33 s each on one H200.", "r²SCAN relaxation and single point, in our DFT code, 3 runs (180 to 181 atoms): 181 to 322 s each on 8 vCPUs (AMD EPYC).", "rough r²SCAN relaxations of a search, in our DFT code (180 atoms): 52 s on 8 vCPUs (AMD EPYC).", "single points in r²SCAN, HSE06, DD-PBE0, HISS, with the search for lower states, in our DFT code (180 atoms): 144 s on one H200.", "single points in HSE06, with the search for lower states, in our DFT code (180 atoms): 40 s on one H200.", "the whole cell's rough r²SCAN force constants, by finite differences, in our DFT code, 16 runs (181 atoms): 126 to 158 s each on one H200.", "r²SCAN saddle search and single point, in our DFT code, 10 runs (181 atoms): 13 to 14 s each on one H200.", "HSE06 saddle search and single point, in our DFT code, 8 runs (181 atoms): 30 to 33 s each on one H200.", "HSE06 saddle search and single point, in our DFT code, 7 runs (181 atoms): 33 to 41 s each on one H100.", "the whole cell's rough r²SCAN force constants, by finite differences, in our DFT code, 8 runs (181 atoms): 141 to 192 s each on one H100.", "the molecule H₂ in each method, in our DFT code (2 atoms): 149 s on 8 vCPUs (AMD EPYC).", "r²SCAN saddle search and single point, in our DFT code, 7 runs (181 atoms): 295 to 905 s each on 8 vCPUs (AMD EPYC, Intel Xeon).", "single points in HSE06, DD-PBE0, HISS, with the search for lower states, in our DFT code, 8 runs (181 atoms): 40 to 59 s each on one H100.", "r²SCAN force constants by finite differences, in our DFT code, 9 runs (181 atoms): 11 to 18 s each on one H200.", "HSE06 relaxation and single point, in our DFT code (181 atoms): 26 s on one H100.", "r²SCAN force constants by finite differences, in our DFT code (181 atoms): 398 s on 8 vCPUs (AMD EPYC)."]}